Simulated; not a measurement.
{"formula": "Hf4CN2", "space_group": "C2/m", "property": "plasma frequency and Fermi velocity", "method": {"name": "r²SCAN", "program": "The DFT code and BoltzTraP2 26.3.1", "known_error": "In our tests on 28 metals, its plasma frequencies missed the measured ones by 13% in the median and were mostly too high, most of all in the magnets Fe and FeSn, at 1.7 and 2.6 times the measured."}, "notes": ["BoltzTraP2 interpolated the bands from 574 irreducible k-points. The sums over the Fermi surface are at 300 K, without spin–orbit coupling. The plasma frequency is Drude's, unscreened. All electrons are taken to have one mean free path λ, which isn't calculated. Correlations that make electrons heavier are left out."], "structure": {"cell": {"a": 11.953, "b": 3.223, "c": 5.524, "beta": 116.8}, "sites": [["Hf", "4i", 0.1284, 0, 0.4552], ["Hf", "4i", 0.3734, 0, 0.0306], ["C", "2a", 0, 0, 0], ["N", "4i", 0.2609, 0, 0.2636]], "relaxed_in": "r²SCAN", "starting_structure": "a calculated one from the Alexandria database"}, "values": {"plasma_frequency_eV": 3.82, "rms_fermi_velocity_1e5_m_per_s": 5.52, "resistivity_times_mean_free_path_1e-16_ohm_m2": 19.1, "lowest_plasma_frequency_eV": 3.44, "highest_plasma_frequency_eV": 4.42, "resistivity_times_mean_free_path_along_best_axis_1e-16_ohm_m2": 14.3, "resistivity_times_mean_free_path_along_worst_axis_1e-16_ohm_m2": 23.5}, "ground_state": {"method": "r²SCAN", "program": "dft", "energy_above_hull_meV_per_atom": 102, "magnetic_order": "none"}, "notes_on_the_results": {"notes": ["The plasma frequency is 4.42 eV at 3° from [10−1], 3.52 at 22° from the normal to the ab plane and 3.44 along b, with a root mean square of 3.82. On their own k-mesh, these sums have 0.25 states per eV and atom at the Fermi level.", "The resistivity times λ is 14.3 × 10⁻¹⁶ Ω m² at 6° from [10−1], 22.4 at 25° from the normal to the ab plane and 23.5 along b, with a harmonic mean of 19.1."]}, "run_times": {"this_property": ["r²SCAN single point with band energies, 3 runs (7 atoms, 480 k-points): from 11 s (bands at 262 k-points) to 14 s (bands at 574 k-points) on 16 vCPUs (AMD EPYC), summing to 36 s.", "BoltzTraP2, band interpolation and Boltzmann transport, 2 runs (7 atoms): 7 s (3 bands, 262 irreducible k-points) and 7 s (4 bands, 574 irreducible k-points) on 4 vCPUs (AMD EPYC).", "Together these used 11 vCPU-minutes."]}}